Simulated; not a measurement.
{"formula": "MgSeO3", "space_group": "Pnma", "property": "point defect", "of": {"defect": "O vacancy", "site": ["O", "8d", 0.1825, 0.0787, 0.3619]}, "method": {"name": "DD-RSH-CAM supercell at one k-point, with the atoms held where r²SCAN left them after a search in PBEsol, and corrected for its size", "program": "VASP 6.6.1, with our DFT code for the band gap and the permittivities, and pydefect 0.10.1 for the correction", "known_error": "Seven anion vacancies' levels were 0.2 eV from measured ones on average."}, "notes": ["A charge more negative than −2 would be unusual for this defect, and isn't counted.", "Only the nearest neighbours are listed, so longer bonds may be left out.", "In our tests on nine oxides of Zn, Cd or main-group metals, DD-RSH-CAM's gap was always wider than the measured one, by 0.7 eV on average. So this gap may be too wide, and levels may lie nearer one edge or both than is given.", "The remaining notes are on the crystal's structure and ground state.", "A real form can lie above another if it is made at high pressure or temperature. DFT can also misrank two forms, as r²SCAN puts rutile above anatase, and hcp Co above bcc.", "The gap in r²SCAN is typically 20 to 30% too narrow, by our tests."], "caution": "Some of these results are doubtful; see the notes after them.", "structure": {"cell": {"a": 5.933, "b": 7.663, "c": 5.004}, "sites": [["Mg", "4a", 0, 0, 0], ["Se", "4c", 0.0224, 0.25, 0.4819], ["O", "4c", 0.0691, 0.25, 0.8208], ["O", "8d", 0.1825, 0.0787, 0.3619]], "relaxed_in": "r²SCAN", "starting_structure": "a calculated one from the Materials Project"}, "values": {"host_band_gap_eV": 7.1, "stable_charges": null, "transition_levels": [{"charges": "+2/+1", "above_valence_band_eV": 2.13, "below_conduction_band_eV": 4.97}, {"charges": "+1/0", "above_valence_band_eV": 2.87, "below_conduction_band_eV": 4.23}, {"charges": "0/-2", "above_valence_band_eV": null, "below_conduction_band_eV": null}]}, "ground_state": {"method": "r²SCAN", "program": "our DFT code", "energy_above_hull_meV_per_atom": 37, "magnetic_order": "none"}, "notes_on_the_results": {"notes": ["Charges from +2 to −4 were calculated, in a supercell of 80 atoms whose images lie 10.0 Å apart. There, at one mean-value k-point, away from Γ, VASP relaxed 21 defect structures with PBEsol, and then, with r²SCAN, the best at each charge that the defect held. A relaxation stops, often at its first step in the second functional, once it is predicted to gain under 4 meV more in the first or 8 meV in the second, and that gain is counted. One that runs out of steps may have up to 50 meV left. The size correction (after Kumagai and Oba) uses a static permittivity of 7.2 to 10.6 by axis. Of two sites it is on the one that is lowest at a charge of +2, by 1.11 eV in PBEsol. Its other charges were started only there, and on another site its levels may differ.", "VASP then ran DD-RSH-CAM on seven of the defect's structures and on the perfect cell, with the atoms held. Those are the states that were stable in r²SCAN or might become so, and the hybrid hasn't tested any other charge. The valence-band top is the perfect cell's highest level, moved by r²SCAN's step from its k-point to the true top, and the gap of 7.1 eV is DD-RSH-CAM's by our DFT code. DD-RSH-CAM's share of exact exchange falls from 100% at short range to 28% at long range, which is the inverse of the crystal's electronic permittivity, and is half way between at 0.3 Å.", "The study in r²SCAN has these doubts. At a charge of −2, but for the move of the conduction-band bottom to HSE06's, electrons are bound hardly more deeply than in the perfect crystal, if at all, and may lie on the host. So that charge isn't counted. At a charge of −4, but for the move of the conduction-band bottom to HSE06's, electrons are bound hardly more deeply than in the perfect crystal, if at all, and may lie on the host. So that charge isn't counted. Whether a charge more negative than 0 is stable isn't known, since that turns on an energy that this method can't give. The hybrid ran only on its structures, so a level beside a charge of −2 and −4 isn't settled here either.", "As the Fermi level rises through the gap, the defect's charge seems to go from +2 to +1, then 0, then −2, then −4. (+2/+1) lies 2.13 eV above the valence-band top and 4.97 eV below the conduction-band bottom. (+1/0) lies 2.87 eV above the valence-band top and 4.23 eV below the conduction-band bottom. (0/−2) isn't settled, and came out 4.89 eV above the valence-band top and 2.21 eV below the conduction-band bottom. It takes more than one electron at once (negative U), and there the charge −1 lies 0.44 eV higher. (−2/−4) isn't settled, and came out 5.46 eV above the valence-band top and 1.64 eV below the conduction-band bottom. It takes more than one electron at once (negative U), and there the charge −3 lies 0.88 eV higher.", "Counting from the valence-band top, the study from r²SCAN's energies, in HSE06's gap of 5.6 eV, has (+2/+1) at 1.33 eV; (+1/0) at 1.99 eV; (0/−2) at 3.86 eV; (−2/−4) at 4.26 eV. That puts (+2/+1) 4.29 eV, (+1/0) 3.62 eV, (0/−2) 1.75 eV and (−2/−4) 1.36 eV below HSE06's conduction-band bottom. Not all of that study's levels are settled.", "At a charge of +2, its nearest Se (at first 1.73 Å away) moves about 0.7 Å outwards, and its nearest Mg (at first 2.09 Å away) moves about 0.3 Å outwards. At a charge of +1, with one unpaired electron and 58% of the atoms' spin on one Se, its nearest Se (at first 1.73 Å away) moves about 0.1 Å inwards, and its nearest Mg (at first 2.09 Å away) moves about 0.3 Å outwards. At a charge of 0, its nearest Se (at first 1.73 Å away) moves about 0.35 Å inwards, and its nearest Mg (at first 2.09 Å away) moves about 0.15 Å outwards. At a charge of −2, one O atom nearby moves 1.0 Å away from the site, and then has 2 Mg at 1.91 Å and 1 Se at 2.00 Å. At a charge of −4, one Se atom nearby moves 1.1 Å towards the site, and then has 1 O at 2.11 Å and 1 Se at 2.57 Å, while one other Se atom moves 0.7 Å towards the site.", "At a charge of −2, DD-RSH-CAM leaves a force of 2.0 eV/Å, net of any in the perfect cell, on an atom, so that state might gain up to some tenths of an eV by relaxing.", "At a charge of −4 the defect has more electrons than its kind usually holds. The extra electrons may be trapped on the host's atoms beside it, and no run shows whether they would be lower if trapped far away.", "The remaining notes are on the crystal's structure and ground state.", "The crystal lies 37 meV per atom above another structure of this formula, one built by analogy with a form of NiSeO₃, in space group C2/c."]}, "run_times": {"this_property": ["Our DFT code, r²SCAN DFPT permittivity and Born charges with their ground state (20 atoms, 54 k-points, further k-points of its own for the field's response): 9 s on 16 vCPUs (AMD EPYC).", "Our DFT code, RPA@r²SCAN dielectric matrix at one q-point with its ground state (20 atoms, 2 k-points, 949 empty bands, 150 eV screening cutoff): 21 s on 16 vCPUs (AMD EPYC).", "Our DFT code, DD-RSH-CAM single point (20 atoms, 24 k-points): 40 s on 16 vCPUs (AMD EPYC).", "Our DFT code, DD-RSH-CAM's screened stand-in single point with band energies (20 atoms, 24 k-points, bands at 2 k-points): 55 s on 16 vCPUs (AMD EPYC).", "Our DFT code, r²SCAN single point (20 atoms, 54 k-points): 10 s on 4 vCPUs (AMD EPYC).", "Our DFT code, HSE06 single point with band energies (20 atoms, 24 k-points, bands at 2 k-points): 53 s on 16 vCPUs (AMD EPYC).", "Our DFT code, r²SCAN single point with band energies (20 atoms, 96 k-points, bands at 4 k-points): 14 s on 4 vCPUs (AMD EPYC).", "Our DFT code, r²SCAN DFPT Γ-point phonons, permittivity and Born charges with their ground state (20 atoms, 54 k-points, further k-points of its own for the field's response): 34 s on 16 vCPUs (AMD EPYC).", "pydefect, finite-size charge corrections, 29 runs: 2 to 3 s each on 4 vCPUs (AMD EPYC), summing to 63 s.", "Its runs, timed or not, include those on the perfect crystal, and the semilocal search for the defect's structures."]}}